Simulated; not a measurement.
{"formula": "RaAcAgTe3", "space_group": "Cmcm", "property": "relaxed structure and formation energy", "method": {"name": "r²SCAN+rVV10", "program": "dft", "known_error": "On compounds with a large volume per atom in our tests, it missed measured formation enthalpies by 0.06 eV per atom and volumes by 1.7% on average."}, "notes": ["A learned potential took the relaxation's first steps, and DFT finished it. No distortion of lower symmetry was looked for, except any that an order of spins or orbitals brings, so the crystal may be unstable against one.", "The values with spin–orbit coupling rest on a further run, with no atom moved. All the others leave it out.", "The hull is built from a list of measured and predicted phases of these elements, in the same method. Most of those were relaxed by a learned potential and then loosely by DFT, which in a few left the potential's cell as it was.", "In our tests the cohesive energies of 22 transition metals missed by 0.4 eV per atom on average, and a compound carries its elements' errors in proportion.", "A label such as Te1 counts that element's sites, in the structure's order.", "The formation energy is relative to fcc Ag, bcc Ra, fcc Ac and trigonal Te.", "Our list of phases has no other structure of this formula, so none was compared.", "Nearly all the compounds of Ra from which the hull is built are copies of like elements' compounds, so a missing competing phase is likelier than usual.", "Radium and actinium have no stable isotopes, so this crystal is radioactive.", "r²SCAN+rVV10 puts Cu's and Ag's filled d levels too high, so such a compound's gap is typically 0.6 to 1.1 eV too narrow, and can close.", "With spin–orbit coupling a gap in r²SCAN+rVV10 is usually too narrow, so it needn't be nearer the real one than the gap without."], "values": {"formation_energy_eV_per_atom": -1.536, "energy_above_hull_meV_per_atom": 0, "cohesive_energy_eV_per_atom": 4.24, "band_gap_eV": 1.55, "gap_is_direct": false, "least_direct_gap_eV": 1.83, "density_g_per_cm3": 7.09, "volume_Å3_per_atom": 36.81, "magnetic_order": "none", "formation_energy_with_spin_orbit_eV_per_atom": -1.528, "band_gap_with_spin_orbit_eV": 1.31, "least_direct_gap_with_spin_orbit_eV": 1.67, "dimensions_of_bonding": 3, "is_polar": false, "nearest_neighbours_Å": {"Ag–Te": 2.84, "Ac–Te": 3.27, "Ra–Te": 3.56}, "neighbours": {"Ag": "4 Te (2 at 2.84 and 2 at 2.90 Å) [AgTe₄ tetrahedron]", "Ra": "8 Te (2 at 3.56, 4 at 3.65 and 2 at 4.17 Å) and 2 Ag at 4.09 Å", "Ac": "6 Te (2 at 3.27 and 4 at 3.33 Å) [AcTe₆ octahedron]", "Te1": "2 Ag at 2.90 Å (109° apart), 2 Ac at 3.27 Å and 2 Ra at 3.56 Å", "Te2": "1 Ag at 2.84 Å, 2 Ac at 3.33 Å and 3 Ra (2 at 3.65 and 1 at 4.17 Å)"}, "shortest_distances_of_other_pairs_Å": {"Ag–Ac": 3.88}, "lowest_mixture_of_other_formulas": [{"formula": "AcTe2", "space_group": "P4bm", "share_of_atoms": 0.5, "formation_energy_eV_per_atom": -1.687, "structure_is_by_analogy": true}, {"formula": "RaTe", "space_group": "Fm-3m", "share_of_atoms": 0.333, "formation_energy_eV_per_atom": -1.994, "structure_is_by_analogy": true}, {"formula": "Ag", "share_of_atoms": 0.167}], "energy_above_that_mixture_meV_per_atom": -28}, "structure": {"cell": {"a": 4.727, "b": 15.344, "c": 12.18}, "sites": [["Ag", "4c", 0, 0.4685, 0.25], ["Ra", "4c", 0, 0.7508, 0.25], ["Ac", "4a", 0, 0, 0], ["Te", "4c", 0, 0.0775, 0.25], ["Te", "8f", 0, 0.3564, 0.0646]], "relaxed_in": "r²SCAN+rVV10", "before_relaxation": {"source": "a guess, made by putting other elements into another crystal's structure, with its cell estimated from like compounds, by learned potentials and a fit to DFT's volumes", "space_group": "Cmcm", "cell": {"a": 4.766, "b": 15.43, "c": 12.314}, "sites": [["Ag", "4c", 0, 0.4673, 0.25], ["Ra", "4c", 0, 0.7493, 0.25], ["Ac", "4a", 0, 0, 0], ["Te", "4c", 0, 0.0726, 0.25], ["Te", "8f", 0, 0.3556, 0.0641]]}}, "notes_on_the_results": {"notes": ["Through its 4 Te, Ag shares edges with 3 Ra and 4 Ac, and corners with 2 Ag (Ag–Te–Ag 109°) and 4 Ra. Through its 8 Te, Ra shares faces with 2 Ra, edges with 3 Ag, 4 Ra and 6 Ac, and corners with 4 Ag and 4 Ac. Through its 6 Te, Ac shares edges with 4 Ag, 6 Ra and 2 Ac, and corners with 4 Ra and 2 Ac (Ac–Te–Ac 137°).", "The relaxed crystal is itself among the listed phases, one built by analogy with a form of BaYAgTe₃.", "No moments survive from a start with parallel spins.", "The band gap is indirect, from Γ to the zone-boundary point k = (0, 1, 0). The least direct gap lies at the zone-boundary point k = (0, 1, 0). Here k is in the reciprocal axes of the conventional cell."]}, "run_times": {"relaxation_and_ground_state": ["The learned potential PET-MAD, first guess at the structure, which DFT may not use (12 atoms): 15 s on 4 vCPUs (Intel Xeon).", "r²SCAN+rVV10 single point, 2 runs (12 atoms): 46 s (20 k-points) and 3.8 min (24 k-points, spin-polarised) on 4 vCPUs (Intel Xeon).", "r²SCAN+rVV10 relaxation, 2 runs (12 atoms): 58 s (96 k-points, 2 steps) and 2.0 min (24 k-points, 9 steps) on 16 vCPUs (Intel Xeon).", "r²SCAN+rVV10 single point with band energies (12 atoms, 24 k-points, bands at 49 k-points): 24 s on 16 vCPUs (Intel Xeon).", "r²SCAN+rVV10 single point with band energies (12 atoms, 24 k-points, bands at 8 k-points): 47 s on 4 vCPUs (Intel Xeon).", "r²SCAN+rVV10+SOC single point with band energies, 2 runs (12 atoms, 20 k-points): 3.0 min (bands at 10 k-points) and 17 min (with a search for the band edges over many further k-points) on 16 vCPUs (Intel Xeon).", "Together these used 6.7 vCPU-hours."]}}